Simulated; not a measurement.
{"step": "SiH3N(CH3)2* → N(CH3)2* + SiH3*", "covered_by": "Cl*, 12 in the cell, or 7.6 a nm²", "face": "MnP-type RhSi(011)", "about": "Part of a network of reactions for the thermal atomic layer deposition of RhSi on itself. The slab was cut from the crystal at rev-vdW-DF2's lattice (a = 5.570, b = 3.107, c = 6.393 Å), and is 7.0 Å thick, with its lowest 50% of atoms held and Si outermost. In rev-vdW-DF2 it had the lowest surface energy of 38 endings of 9 low-index faces that aren't polar, each in its smallest cell, at chemical potentials midway between those of the film's equilibria with its two neighbouring solids. In rev-vdW-DF2's tests of this slab with Cl, CO and an adatom, a finer k-mesh than the energies' moved an energy of adsorption by up to 0.02 eV (1.2%), and more held layers by 0.05 eV (3.8%), where the percentages are of those energies' mean size. The film is taken to be this form of the crystal, though it may grow in another, or be amorphous.", "method": "Plane-wave PAW DFT in our DFT code. rev-vdW-DF2 made the structures and vibrations, from starts that learned potentials proposed, and r²SCAN+rVV10, optB88-vdW and RPBE are single points on those structures. optB88-vdW is close kin to rev-vdW-DF2, so their agreement shows little. RPBE has no dispersion, so it binds large fragments too weakly, to the slab and to each other. A star marks what is adsorbed. Energies are electronic, with no zero-point energy unless they say so. PET-MAD ran with D3 dispersion. The slab is Rh48Si48, with its lowest 48 atoms held, in a cell of 1.58 nm² by 25 Å, with a dipole correction. Its k-mesh is 2×2 shifted for structures and 2×2 shifted for energies, which are extrapolated from a Gaussian smearing of 0.2 eV. Each energy had a search for lower electronic states. rev-vdW-DF2's also tested for a magnet, and the other methods have spin only where it found one. In a bond or a structure the slab's atoms are marked (s) and the layer's (l), and z is from the slab's highest atom under the layer alone. Atoms count as bonded within 1.22 times the sum of their covalent radii plus 0.1 Å, and hollows of different stacking aren't told apart. Wavenumbers are with the slab held still, so by the reduced mass the stretch of a bond to one of its atoms is too low, by up to about half where that atom is much the lighter. The layer is held still too, so the stretch of a heavy atom's bond to one of its light atoms can be several times too low. The layer's copies are spectators, and whatever the equation names is added to them. Every structure has that same count, which stay whole on the slab but are arranged anew, and its energy is taken against the layer alone, as its own search arranged it, which needn't be the lowest way. What is added can squeeze the spectators into the rest of a small cell, which can cost more than on a wide face at this coverage. Only a metal atom that is added, bare or in a complex, may bond to spectators, and not if one of its ligands is their like. Any other bond to one counts as another species, and so as another step. Whether such a layer would form, or last at a process's temperature, isn't tested here. Each reactant and product is at its lowest found, in a cell of its own with the whole layer. But SiH3N(CH3)2* was sought by landing the free molecule, so a lower form may lie behind a barrier. A path may pass through such a form, and the values still count from the given one.", "the_layer_alone_in_rev-vdW-DF2": {"copies_by_their_bonds": {"Cl to 1 Si": 8, "Cl to 2 Rh": 4}}, "search": "The learned potential PET-MAD began 36 scans and 80 guesses with the bonds half made, tried tops in 112 further arrangements of the spectators, and refined the lowest. DFT tried 1 of its lowest paths, and a lower one may exist. Moves between sites, of the spectators too, are taken to be faster than the step.", "known_errors": ["Against 15 barriers of small molecules on Ru, Rh, Ir and NiAl, derived from measurements (three are those of functionals that match molecular beams, one of them RPBE), the mean absolute error was 0.41 eV (46% of the mean size) in rev-vdW-DF2, 0.50 (55%) in r²SCAN+rVV10, 0.35 (39%) in optB88-vdW and 0.16 (18%) in RPBE. On average rev-vdW-DF2 put the 7 from the gas 0.56 eV (77%) too low, the 5 splittings on the surface 0.29 eV (31%) too low and the 3 recombinations 0.28 eV (22%) too high. In rev-vdW-DF2, 29 differences between them of over 0.2 eV (0.87 on average) were 58% off, and 86% had the right sign. So rev-vdW-DF2 missed our pass mark (0.2 eV and 25%, with differences under 50% off and 85% right in sign). RPBE met it. Trends between faces are barely tested. No measured case had a halogen, a precursor or a large ligand, or was on Mo or a silicide.", "That check is of clean faces. Among spectators only two values were checked, water's binding among O on Ru and CO's barrier to burning among O on Rh (with 0.44 of a layer, against the measured 0.5), and the mean absolute error was 0.18 eV (20% of the mean size) in rev-vdW-DF2, 0.33 (37%) in r²SCAN+rVV10, 0.18 (21%) in optB88-vdW and 0.27 (30%) in RPBE. These are too few for a pass.", "A lower arrangement may exist. A fragment that is no step's reactant has seldom had such a start.", "Of 161 random states and tops on covered faces, a search twice as long from another seed found one lower by over 0.1 eV for 29 (18%), by 1.12 eV at most, and only a higher one for 25. It found one for 1 of the 2 that had none.", "In 14 random cases with no spin in the narrower cells, VASP's r²SCAN+rVV10 gave the saddles' heights over their two ends within 0.008 eV of this program's on average (1.0% of their mean size), and 0.04 eV at worst."], "outcome": "The top is a saddle that was converged on DFT's forces, with a negative curvature along its mode. DFT relaxations from its two sides gave the structures before and after it. Those could stop at 0.05 eV/Å, so either may be a shelf and no true minimum.", "top_above_the_reactants_eV": {"covered": {"rev-vdW-DF2": 0.47, "r²SCAN+rVV10": 0.52, "optB88-vdW": 0.52, "RPBE": 0.52, "range": "0.05 eV, 10% of their mean size (0.05 eV without RPBE)"}, "clean": {"rev-vdW-DF2": 0.69, "r²SCAN+rVV10": 0.78, "optB88-vdW": 0.63, "RPBE": 0.73}}, "top_above_the_free_molecule_eV": {"covered": {"rev-vdW-DF2": -0.51, "r²SCAN+rVV10": -0.61, "optB88-vdW": -0.33, "RPBE": 1.81, "range": "2.42 eV, 297% of their mean size (0.28 eV without RPBE)", "signs": "differ, but only by RPBE's"}, "clean": {"rev-vdW-DF2": -1.07, "r²SCAN+rVV10": -1.2, "optB88-vdW": -1.07, "RPBE": 0.11}}, "rise_of_the_top_from_the_clean_face_eV": {"rev-vdW-DF2": 0.56, "r²SCAN+rVV10": 0.59, "optB88-vdW": 0.73, "RPBE": 1.7, "range": "1.14 eV, 127% of their mean size (0.17 eV without RPBE)", "signs": "agree"}, "rates": {"about": "By transition-state theory, at kT/h over the highest in free energy of the top and the two sides, with no tunnelling, diffusion or count of equivalent paths. Where two fragments meet, a constant is per site, and is to be multiplied by both coverages. The adsorbate's atoms vibrate harmonically on a rigid slab, with imaginary modes and those under 50 cm⁻¹ raised to that, which understates the entropy of what is loosely bound. They leave out the layer's own vibrations and the entropy of its arrangements. The products apart have no energy here, so no rise to them is counted.", "°C": [200, 300, 400], "forward": {"rev-vdW-DF2_zero_point_change_to_the_top_eV": -0.06, "rev-vdW-DF2_prefactor_over_the_top_at_300_°C_per_s": "5.3e+12", "log10_rate_constant_per_s": {"rev-vdW-DF2": [8.4, 9.2, 9.7], "r²SCAN+rVV10": [7.8, 8.7, 9.3], "optB88-vdW": [7.8, 8.7, 9.3], "RPBE": [7.9, 8.7, 9.4], "range": [0.6, 0.5, 0.4], "range_without_RPBE": [0.6, 0.5, 0.4]}}, "from_the_gas": {"about": "Of an ideal gas that is trapped at every collision, and then either leaves or takes this step, on 15 sites a nm². It assumes a free way to where the path begins, which may be a ready hole in the layer, so the real chance may be orders of magnitude lower.", "collisions_per_site_and_s_at_10_Pa": [9300.0, 8500.0, 7800.0], "log10_chance_per_collision_if_the_way_in_is_free": {"rev-vdW-DF2": [-1.4, -2.2, -2.7], "r²SCAN+rVV10": [-0.5, -1.3, -2.0], "optB88-vdW": [-3.2, -3.7, -4.0], "RPBE": [-26.1, -22.6, -20.1], "range": [25.6, 21.3, 18.1], "range_without_RPBE": [2.7, 2.4, 2.0]}}}, "in_rev-vdW-DF2": {"apart": {"SiH3N(CH3)2*": "N to 1 Si; Si to 1 Rh and 1 Si; H to 1 Rh"}, "along_the_path": {"before": {"eV_against_the_top_on_the_structures_mesh": -0.19, "parting_N5–Si10_Å": 1.87, "bonded": "N to 1 Si; H to 1 Rh"}, "top": {"eV_against_the_top_on_the_structures_mesh": 0.0, "parting_N5–Si10_Å": 2.29, "bonded": "N to 1 Si; Si to 2 Rh; H to 1 Rh"}, "after": {"eV_against_the_top_on_the_structures_mesh": -0.24, "parting_N5–Si10_Å": 3.19, "bonded": "N to 1 Si; Si to 2 Rh; H to 1 Rh"}}, "at_the_top": {"bonds_to_the_slab_Å": {"N5–Si(s)": [1.83], "Si10–Rh(s)": [2.48, 2.68], "H13–Rh(s)": [1.73]}, "own_bonds_Å": {"C1–N5": 1.48, "N5–C6": 1.48, "N5–Si10": 2.29, "Si10–H11": 1.5, "Si10–H12": 1.53, "Si10–H13": 1.68}, "bader_charge_e": -0.15, "bader_charges_e": {"C1": 0.29, "N5": -1.4, "C6": 0.26, "Si10": 2.1}, "work_function_eV": {"the_layer_alone": 6.03, "with_it": 5.6}, "wavenumbers_cm-1": "102i 118 130 156 208 229 250 254 267 284 387 492 502 558 683 783 886 997 1011 1064 1090 1126 1205 1207 1378 1405 1415 1431 1438 1452 1532 1823 2056 2921 2931 2990 2991 3016 3072", "to_the_nearest_spectators_Å": ["H4–Cl(l) 2.62", "H7–Cl(l) 2.63", "H13–Cl(l) 2.77"], "structure_Å": "C1 0.00 0.00 2.69; H2 -0.12 0.67 3.55; H3 -0.23 -1.03 3.00; H4 1.03 0.04 2.34; N5 -0.94 0.41 1.62; C6 -2.32 0.16 2.10; H7 -2.43 -0.88 2.43; H8 -3.06 0.36 1.31; H9 -2.53 0.83 2.95; Si10 -0.97 2.66 1.19; H11 -1.22 2.63 2.67; H12 -0.35 4.06 1.12; H13 -2.63 2.63 0.95; Si(s) -0.51 -0.10 -0.08; Rh(s) -0.19 2.12 -1.10; Rh(s) -2.81 3.13 -0.69; Cl(l) 3.28 -0.48 1.09; Cl(l) -1.99 -3.44 2.04; Cl(l) -5.13 2.69 2.16"}}, "notes": ["In RPBE the reactant lies above the free molecule at this structure, so barriers and rates from that state mean little there."], "doubts": ["The barrier to getting through the layer from the gas has no estimate here, and may be what limits this step.", "Some of these results are doubtful; see the notes after them."], "notes_on_the_results": {"doubts": ["In rev-vdW-DF2 1 of 5 starts of SiH3N(CH3)2* on the clean face didn't stay as they were. The lowest of those became SiH2N(CH3)2* + H*, 0.16 eV below the given state, which may be short-lived.", "On PET-MAD 15 of 112 starts of SiH3N(CH3)2* on the clean face broke up, so it may split as it lands. Its state is only the lowest that stayed whole."]}, "run_times": ["a search for a fragment's layers with the learned potential PET-MAD (116 atoms): 2,883 s on 16 vCPUs (AMD EPYC).", "anneals by molecular dynamics, and relaxations with a learned potential, and not DFT (108 atoms): 26 s on one shared H100.", "relaxations with a learned potential, and not DFT (108 atoms): 1 s on one shared H100.", "rev-vdW-DF2 relaxation of a slab in our DFT code, 4 runs (108 atoms): 94 to 136 s each on 16 vCPUs (AMD EPYC, Intel Xeon).", "rev-vdW-DF2 single point on a slab in our DFT code, with a search for lower electronic states, 4 runs (108 to 121 atoms): 34 to 568 s each on 16 vCPUs (AMD EPYC, Intel Xeon).", "a search for a fragment's poses with the learned potential PET-MAD (109 atoms): 950 s on 16 vCPUs (AMD EPYC).", "a search for a step's saddles with the learned potential PET-MAD, 2 runs (109 to 121 atoms): 2,561 to 5,571 s each on 16 vCPUs (AMD EPYC, Intel Xeon).", "a search for a fragment's poses among spectators with the learned potential PET-MAD (121 atoms): 1,121 s on 16 vCPUs (AMD EPYC).", "rev-vdW-DF2 search for a saddle and its ends in our DFT code, with the learned potential PET-MAD choosing the steps (121 atoms): 1,017 s on 16 vCPUs (Intel Xeon).", "r²SCAN+rVV10 single point on a slab in our DFT code, with a search for lower electronic states, 2 runs (108 to 121 atoms): 219 to 386 s each on 16 vCPUs (AMD EPYC, Intel Xeon).", "optB88-vdW single point on a slab in our DFT code, with a search for lower electronic states, 2 runs (108 to 121 atoms): 28 to 51 s each on 16 vCPUs (AMD EPYC).", "RPBE single point on a slab in our DFT code, with a search for lower electronic states, 2 runs (108 to 121 atoms): 33 to 38 s each on 16 vCPUs (AMD EPYC).", "rev-vdW-DF2 force constants of an adsorbate by finite differences in our DFT code, 3 runs (121 atoms): 511 to 2,480 s each on 16 vCPUs (AMD EPYC, Intel Xeon)."]}